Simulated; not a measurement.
{"formula": "BaCaZnBi2", "space_group": "Cmc2_1", "property": "spin–orbit splittings at the band edges", "method": {"name": "r²SCAN with spin–orbit coupling", "program": "dft", "known_error": "In our tests on 11 semiconductors with no atom heavier than tellurium, r²SCAN's split-off energies were typically 5% under the measured ones (in Carrier and Wei, arXiv:cond-mat/0403409), while its gaps are usually too narrow, and its spin splittings have had only one test against measurement (Sakano et al., arXiv:1205.3005)."}, "notes": ["The bands, and so the gap, were made self-consistent with spin–orbit coupling, with no atom moved.", "The remaining notes are on the crystal's structure and ground state.", "Without spin–orbit coupling, the gap in r²SCAN+rVV10 of a compound of Pb, Bi or Po can be far wider than the real one, as it is in PbTe and Bi₂Te₃.", "With spin–orbit coupling a gap in r²SCAN+rVV10 is usually too narrow, so it needn't be nearer the real one than the gap without."], "values": {"r²SCAN_gap_without_the_coupling_eV": 0.26, "r²SCAN_gap_with_the_coupling_eV": 0.0}, "structure": {"cell": {"a": 4.746, "b": 18.498, "c": 7.447}, "sites": [["Ba", "4a", 0, 0.2022, 0], ["Ca", "4a", 0, 0.014, 0.284], ["Zn", "4a", 0, 0.4122, 0.1273], ["Bi", "4a", 0, 0.1582, 0.5231], ["Bi", "4a", 0, 0.4384, 0.5095]], "relaxed_in": "r²SCAN+rVV10", "starting_structure": "a calculated one from the Open Quantum Materials Database"}, "ground_state": {"method": "r²SCAN+rVV10", "program": "dft", "energy_above_hull_meV_per_atom": 0, "magnetic_order": "none"}, "notes_on_the_results": {"notes": ["With the coupling any gap is under 0.05 eV in this functional, so there are no band edges to tell of."]}, "run_times": {"this_property": ["r²SCAN single point, 2 runs (10 atoms): 11 s (36 k-points) and 22 s (144 k-points) on 4 vCPUs (AMD EPYC).", "r²SCAN single point with band energies (10 atoms, 80 k-points, bands at 102 k-points): 30 s on 16 vCPUs (AMD EPYC).", "r²SCAN single point with band energies, 2 runs (10 atoms, 80 k-points): 25 s (bands at 18 k-points) and 32 s (bands at 14 k-points) on 4 vCPUs (AMD EPYC).", "r²SCAN+SOC single point with band energies (10 atoms, 48 k-points, with a search for the band edges over many further k-points): 80 s on 16 vCPUs (AMD EPYC).", "Together these used 35 vCPU-minutes."]}}